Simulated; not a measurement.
{"formula": "Mg2Cd2Te3Se", "space_group": "C2", "property": "self-trapping of a carrier as a small polaron", "of": {"carrier": "electron"}, "method": {"name": "r²SCAN+rVV10 supercell at one k-point, searched from several distortions in PBEsol, with the carrier's self-interaction avoided by taking its energy from an orbital of the distorted, neutral cell and its forces from a run with a twentieth of it", "program": "VASP 6.6.1, with our DFT code for the permittivities", "known_error": "In 34 cases in oxides and halides, of which only three were free holes, it agreed with measurement on whether a carrier traps itself."}, "notes": ["A starting distortion around a single atom was calculated for Cd, and for no other element.", "Only a few of the crystal's bonds and sites were distorted, so a trap elsewhere isn't ruled out.", "The values leave out spin–orbit coupling.", "The remaining notes are on the crystal's structure and ground state.", "The gap in r²SCAN+rVV10 is typically 20 to 30% too narrow, by our tests.", "With spin–orbit coupling a gap in r²SCAN+rVV10 is usually too narrow, so it needn't be nearer the real one than the gap without."], "structure": {"cell": {"a": 14.217, "b": 6.359, "c": 6.354, "beta": 116.51}, "sites": [["Mg", "4c", 0.1182, 0, 0.3837], ["Cd", "4c", 0.1219, 0.5252, 0.8632], ["Te", "2a", 0, 0.2572, 0], ["Te", "4c", 0.2498, 0.2652, 0.7406], ["Se", "2b", 0, 0.77, 0.5]], "relaxed_in": "r²SCAN+rVV10", "starting_structure": "a calculated one from the Open Quantum Materials Database"}, "values": {"trapping_energy_eV": 0.0}, "ground_state": {"method": "r²SCAN+rVV10", "program": "our DFT code", "energy_above_hull_meV_per_atom": 42, "magnetic_order": "none"}, "notes_on_the_results": {"notes": ["The supercell has 48 atoms, and its images lie 11.9 Å apart. In that cell, at one mean-value k-point, away from Γ, VASP relaxed one starting distortion with PBEsol, in which it never bound the electron, and then that one with r²SCAN+rVV10. In r²SCAN+rVV10, at that k-point, the undistorted cell's lowest empty orbital is 43% on Te, 33% on Cd, 15% on Se and 8% on Mg, counting only what lies within spheres about the atoms, which would miss much of it if it is s-like.", "No self-trapped electron was found. From the likeliest starting structure it spread too far to count as localised in both functionals, even when the forces that it exerts on the atoms were artificially increased. So the trapping energy is given as 0. A large polaron, wider than the cell, isn't ruled out."]}, "run_times": {"this_property": ["Our DFT code, r²SCAN single point, 2 runs (8 atoms): 16 s (32 k-points) and 25 s (147 k-points) on 4 vCPUs (Intel Xeon).", "Our DFT code, r²SCAN single point with band energies, 2 runs (8 atoms, 32 k-points): 8 s (bands at 5 k-points) and 28 s (bands at 85 k-points) on 4 vCPUs (Intel Xeon 6975P-C).", "Our DFT code, r²SCAN DFPT Γ-point phonons, permittivity and Born charges with their ground state (8 atoms, 60 k-points, 6×6×6 k-mesh for the density and further k-points of its own for the field's response): 1.8 min on 16 vCPUs (AMD EPYC).", "pydefect, finite-size charge corrections: 3 s on 4 vCPUs (AMD EPYC)."]}}